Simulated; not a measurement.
{"formula": "V3Cr3Ga2", "space_group": "R32", "property": "relaxed structure and formation energy", "method": {"name": "r²SCAN", "program": "dft", "known_error": "On magnetic metals in our tests, it missed measured formation enthalpies by 0.08 eV per atom and volumes by 2% on average. Its competing phases and elements may have used one too. Put on one zero, their energies agreed within 0.13 meV per atom in nine of ten, but about one magnetic run in fifty ended in another state."}, "notes": ["A learned potential took the relaxation's first steps, and DFT finished it. No distortion of lower symmetry was looked for, except any that an order of spins or orbitals brings, so the crystal may be unstable against one.", "The hull is built from a list of measured and predicted phases of these elements, in the same method. Most of those were relaxed by a learned potential and then loosely by DFT, which in a few left the potential's cell as it was.", "In our tests the cohesive energies of 22 transition metals missed by 0.4 eV per atom on average, and a compound carries its elements' errors in proportion.", "The states at the Fermi level are averaged over about 0.1 eV.", "The formation energy is relative to bcc V, antiferromagnetic bcc Cr and α-Ga.", "Our list of phases has no other structure of this formula, so none was compared.", "r²SCAN puts the magnetic metals Cr, Fe and Co too low in energy beside many of their compounds, so one that has been made can seem unstable, most of all where that element is among its competing phases. In our tests, the formation energies of CoSb, Co₂P, Zr₂Co, HfCo₂, FeGe, FeSi and Cr₃Si lay about 0.1 to 0.2 eV per atom above measured ones, but those of Pt's alloys with Cr or Fe (CrPt₃, FePt, FePt₃ and Fe₃Pt) lay about as far below.", "r²SCAN can give a metal moments that are too large, or that the real one lacks, and can choose the wrong order.", "r²SCAN's large moments on V made several metals' volumes over 5% too large in our tests."], "structure": {"cell": {"a": 6.796, "c": 8.357}, "sites": [["V", "9d", 0.7463, 0, 0], ["Cr", "9e", 0.2607, 0, 0.5], ["Ga", "6c", 0, 0, 0.2554]], "relaxed_in": "r²SCAN", "before_relaxation": {"source": "a calculated one from the Open Quantum Materials Database", "space_group": "R32", "cell": {"a": 6.613, "c": 8.046}, "sites": [["V", "9d", 0.7474, 0, 0], ["Cr", "9e", 0.252, 0, 0.5], ["Ga", "6c", 0, 0, 0.2519]]}}, "values": {"formation_energy_eV_per_atom": -0.14, "energy_above_hull_meV_per_atom": 42, "cohesive_energy_eV_per_atom": 3.91, "band_gap_eV": 0.0, "states_at_fermi_level_per_eV_per_atom": 0.45, "unenhanced_sommerfeld_coefficient_mJ_per_K2_per_mol_of_atoms": 1.06, "density_g_per_cm3": 6.68, "volume_Å3_per_atom": 13.93, "magnetic_order": "ferrimagnetic", "kind_of_order_is_decided_in_this_method": true, "net_moment_μB_per_formula_unit": 1.54, "dimensions_of_bonding": 3, "is_polar": false, "nearest_neighbours_Å": {"V–Cr": 2.41, "Cr–Ga": 2.65}, "neighbours": {"V": "6 Cr (2 at 2.41, 2 at 2.89 and 2 at 2.95 Å), 4 Ga (2 at 2.66 and 2 at 2.74 Å) and 4 V (2 at 2.94 and 2 at 2.99 Å)", "Cr": "6 V (2 at 2.41, 2 at 2.89 and 2 at 2.95 Å), 4 Ga (2 at 2.65 and 2 at 2.71 Å) and 4 Cr (2 at 2.91 and 2 at 3.07 Å)", "Ga": "6 Cr (3 at 2.65 and 3 at 2.71 Å) and 6 V (3 at 2.66 and 3 at 2.74 Å) [icosahedron]"}, "lowest_mixture_of_other_formulas": [{"formula": "VGa", "space_group": "P4/mmm", "share_of_atoms": 0.375, "formation_energy_eV_per_atom": -0.301, "structure_is_by_analogy": true}, {"formula": "Cr", "share_of_atoms": 0.375}, {"formula": "V3Ga", "space_group": "Fm-3m", "share_of_atoms": 0.25, "formation_energy_eV_per_atom": -0.278, "structure_is_from": "our own calculations"}], "energy_above_that_mixture_meV_per_atom": 42}, "run_times": {"relaxation_and_ground_state": ["The learned potential PET-OMat, first guess at the structure, which DFT may not use (8 atoms): 7 s on 4 vCPUs (Intel Xeon).", "r²SCAN single point, 2 runs (8 atoms, spin-polarised): 90 s (500 k-points, light settings) and 2.2 min (108 k-points) on 4 vCPUs (AMD EPYC).", "r²SCAN single point, 8 runs (spin-polarised, light settings): from 64 s to 5.4 min (both of those: 8 atoms, 500 k-points) on 16 vCPUs (AMD EPYC), summing to 26 min.", "r²SCAN relaxation, 3 runs (8 atoms, 500 k-points, spin-polarised): from 30 s (8 steps) to 74 s (7 steps) on 16 vCPUs, summing to 2.8 min.", "r²SCAN single point, 4 runs (8 atoms, light settings): from 15 s (500 k-points) to 22 s (500 k-points, spin-polarised) on 4 vCPUs (AMD EPYC), summing to 79 s.", "r²SCAN single point, 7 runs (spin-polarised): from 17 s to 48 s (both of those: 16 atoms, 6×6×6 k-mesh, light settings) on 16 vCPUs (AMD EPYC), summing to 3.4 min.", "r²SCAN single point with band energies (8 atoms, 864 k-points, bands at 213 k-points, spin-polarised): 30 s on 16 vCPUs (AMD EPYC).", "Together these used 9.0 vCPU-hours."]}}